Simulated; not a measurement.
{"formula": "La8Te4SeS3", "space_group": "R-3m", "property": "band gap", "method": {"name": "HSE06, without phonons or spin–orbit coupling, but for the values that name the coupling", "program": "dft", "known_error": "In our tests HSE06 closed several narrow gaps, of up to 0.3 eV, and an optical one of 0.75 eV. A zero can also be false where the real crystal has a lower symmetry."}, "notes": ["The calculation keeps the crystal's symmetry, so it could miss a gap that needs orbitals or charges to order, or atoms to pair."], "structure": {"cell": {"a": 8.683, "c": 21.847}, "sites": [["La", "6c", 0, 0, 0.2369], ["La", "18h", 0.1628, 0.8372, 0.0954], ["Te", "3a", 0, 0, 0], ["Te", "9e", 0.5, 0, 0], ["Se", "3b", 0, 0, 0.5], ["S", "9d", 0.5, 0, 0.5]], "relaxed_in": "r²SCAN+rVV10", "starting_structure": "a calculated one from the Alexandria database"}, "values": {"band_gap_eV": 0.0, "band_gap_with_spin_orbit_eV": 0.0}, "ground_state": {"method": "r²SCAN+rVV10", "program": "dft", "energy_above_hull_meV_per_atom": 4, "band_gap_eV": 0.0, "band_gap_with_spin_orbit_eV": 0.0, "magnetic_order": "none"}, "notes_on_the_results": {"notes": ["When HSE06 is made self-consistent with spin–orbit coupling, there is still no gap."]}, "run_times": {"this_property": ["HSE06 single point with band energies (16 atoms, 3×3×3 k-mesh, bands at 9 k-points): 55 s on 16 vCPUs (AMD EPYC).", "r²SCAN+SOC single point with band energies (16 atoms, 4×4×4 k-mesh, with a search for the band edges over many further k-points): 39 s on 16 vCPUs (AMD EPYC).", "HSE06+SOC single point with band energies (16 atoms, 3×3×3 k-mesh, bands at 3 k-points): 8.4 min on 16 vCPUs (AMD EPYC).", "r²SCAN single point (16 atoms, 3×3×3 k-mesh): 10 s on 4 vCPUs (AMD EPYC).", "r²SCAN single point (16 atoms, 6×6×6 k-mesh): 13 s on 16 vCPUs (AMD EPYC).", "r²SCAN single point with band energies (16 atoms, 100 k-points, bands at 60 k-points): 21 s on 16 vCPUs (AMD EPYC).", "Together these used 2.8 vCPU-hours."]}}